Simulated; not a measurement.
{"formula": "Sr5PbTe6", "space_group": "C2/m", "property": "orbital make-up of the electronic states", "method": {"name": "r²SCAN+rVV10, with Löwdin's projections of the states", "program": "our DFT code", "known_error": "In our tests on 61 crystals, our DFT code and VASP agreed within 0.05 eV on a centre and 1 point on a share nine times in ten, but another choice of orbitals often changes a share by 10 to 60% of itself, and typically moves a centre by 0.1 eV, or by 0.3 for an early metal's d and 0.7 for a metal's p."}, "notes": ["Our DFT code projects the states on free atoms' orbitals, made orthogonal by Löwdin's method, and our own script averages over energy, so counts and shares are approximate.", "A shell's centre is the mean energy of the middle 80% of its filled states, over all its element's atoms, and its marks are the means around their 10% and 90% points. Its count includes its share of the bonds, so a formally empty shell has one too.", "Energies are from the valence-band top, and states are counted down to −17 eV. A shell may have gaps between its marks, so its centre is a mean and needn't be a level. Weight in a distant band can pull a mark far out, and the centre too.", "The shares of the highest filled and the lowest empty state are means over any states that are degenerate with them. Those within 0.3 eV can differ, since a flatter band nearby can outweigh that state.", "The rest of the states lies in shells that aren't named, such as most elements' outer s, or in no orbital, as between the atoms. Most metals' empty p shells aren't projected on, so their neighbours' counts and shares take in part of that weight.", "The empty d shell of Sr is projected on for the shares, and not for the counts.", "The d shell of Sr is wide enough to take in part of the neighbours' states, so its weight in the filled states can be too high.", "These states are calculated without spin–orbit coupling, which would split Pb 6p and Te 5p.", "The remaining notes are on the crystal's structure and ground state.", "The gap in r²SCAN+rVV10 is typically 20 to 30% too narrow, by our tests.", "With spin–orbit coupling a gap in r²SCAN+rVV10 is usually too narrow, so it needn't be nearer the real one than the gap without."], "values": {"filled_shells": {"Pb 6s": {"electrons_per_atom": 2.0, "centre_eV": -6.98, "lower_mark_eV": -9.5, "upper_mark_eV": -1.9}, "Pb 6p": {"electrons_per_atom": 1.7, "centre_eV": null, "lower_mark_eV": null, "upper_mark_eV": -1.3}, "Te 5s": {"electrons_per_atom": 1.8, "centre_eV": -9.71, "lower_mark_eV": -10.1, "upper_mark_eV": -9.2}, "Te 5p": {"electrons_per_atom": 5.3, "centre_eV": -1.2, "lower_mark_eV": -2.3, "upper_mark_eV": -0.4}}, "shares_within_0.3_eV_of_the_valence_band_top_percent": {"Te 5p": 81, "Sr 4d": 11, "Pb 6s": 7, "Pb 6p": 1, "the rest": 1}, "shares_within_0.3_eV_of_the_conduction_band_bottom_percent": {"Sr 4d": 92, "Te 5p": 3, "the rest": 5}, "shares_of_the_highest_filled_state_percent": {"Te 5p": 97, "Pb 6p": 1, "Sr 4d": 1, "the rest": 1}, "shares_of_the_lowest_empty_state_percent": {"Sr 4d": 94, "Te 5p": 1, "the rest": 5}}, "structure": {"cell": {"a": 8.137, "b": 14.092, "c": 8.136, "beta": 109.47}, "sites": [["Sr", "2a", 0, 0, 0], ["Sr", "4g", 0, 0.3337, 0], ["Sr", "4h", 0, 0.1668, 0.5], ["Pb", "2d", 0, 0.5, 0.5], ["Te", "4i", 0.2521, 0, 0.7481], ["Te", "8j", 0.2481, 0.3347, 0.7484]], "relaxed_in": "r²SCAN+rVV10", "starting_structure": "a calculated one from the Alexandria database"}, "ground_state": {"method": "r²SCAN+rVV10", "program": "our DFT code", "energy_above_hull_meV_per_atom": 10, "magnetic_order": "none"}, "notes_on_the_results": {"notes": ["Part of Pb 6p lies far down, among the s bands, which pull its lower mark down to −9.1 eV, and can pull its centre too, which comes out at −2.75 eV, so neither is given as a value."]}, "run_times": {"this_property": ["Our DFT code, r²SCAN+rVV10 single point with density of states, 2 runs (12 atoms, 4×4×4 k-mesh, 648-point k-mesh for the density of states): 76 to 86 s each on 16 vCPUs (Intel Xeon).", "Of these, the runs added for the analysis of the shells (methods run: r²SCAN+rVV10) used 23 vCPU-minutes.", "Of these, the runs added for the analysis of the band edges (methods run: r²SCAN+rVV10) used 20 vCPU-minutes.", "A calculation may also rest on runs that weren't added for it."]}}